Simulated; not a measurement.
{"formula": "Na2ZnGeO4", "space_group": "Pc", "property": "quasiparticle band gap", "method": {"name": "G₀W₀ from r²SCAN with the DFT code's correction for the incomplete basis and the self-energy's off-diagonal terms, without phonons or spin–orbit coupling, but for the values that name the coupling", "program": "The DFT code, with the basis correction and the off-diagonal terms from", "known_error": "In our tests on 8 compounds of Zn, G₀W₀ from r²SCAN with the basis correction and the self-energy's diagonal alone missed 4 measured band gaps by 0.3 eV on average (by 11% in the median) and by 0.6 at worst, and was too wide in 3 and too narrow in 1. It lay from 0.13 eV below to 1.20 eV above the 4 measured optical gaps, which excitons can lower, and differed from them by 18% in the median. Spin–orbit coupling was included in those tests. This record also has the off-diagonal terms, which usually narrow the gaps of Zn's oxides. With them and with spin–orbit coupling, in 3 compounds of Zn, G₀W₀ from r²SCAN missed 3 measured band gaps by 0.2 eV on average (by 9% in the median) and by 0.3 at worst, and was too wide in 2 and too narrow in 1."}, "notes": ["For the gap with spin–orbit coupling, each band edge is moved as the coupling moves it in r²SCAN.", "Excitons absorb light below this gap: by some tens of meV in a covalent semiconductor, by up to several tenths of an eV in an oxide, and by 1 to 4 eV where molecular ions or separate groups, such as NO₂⁻ or VO₄³⁻, hold them.", "Coordinates of k are in the reciprocal axes of the conventional cell."], "caution": "Some of these results are doubtful; see the notes after them.", "values": {"band_gap_eV": 5.79, "gap_type": "indirect", "valence_top_at": "zone-boundary point k = (0, 0.5, 0)", "conduction_bottom_at": "Γ", "least_direct_gap_eV": 5.86, "least_direct_gap_at": "Γ", "numerical_error_eV": 0.25, "quasiparticle_weight_at_valence_top": 0.77, "quasiparticle_weight_at_conduction_bottom": 0.85, "gap_between_the_same_states_in_r²SCAN_eV": 3.32, "gap_between_the_same_states_with_bare_exchange_eV": 13.2, "band_gap_with_spin_orbit_eV": 5.79, "least_direct_gap_with_spin_orbit_eV": 5.86}, "structure": {"cell": {"a": 5.314, "b": 5.573, "c": 8.9, "beta": 126.57}, "sites": [["Na", "2a", 0, 0.1793, 0], ["Na", "2a", 0.2526, 0.3197, 0.7552], ["Zn", "2a", 0.5157, 0.1864, 0.5054], ["Ge", "2a", 0.7675, 0.3157, 0.2527], ["O", "2a", 0.1222, 0.2939, 0.2784], ["O", "2a", 0.4788, 0.1544, 0.0501], ["O", "2a", 0.658, 0.3795, 0.7268], ["O", "2a", 0.8331, 0.206, 0.4584]], "relaxed_in": "r²SCAN", "starting_structure": "a measured one from the Crystallography Open Database"}, "ground_state": {"method": "r²SCAN", "program": "dft", "energy_above_hull_meV_per_atom": 0, "band_gap_eV": 3.31, "magnetic_order": "none"}, "notes_on_the_results": {"notes": ["In r²SCAN the valence-band top is at a point near k = (0.21, 0.5, −0.05), where G₀W₀'s band is too near its own top to tell which is higher.", "On 32 k-points, with the screening and the empty bands cut off at 100 eV, G₀W₀'s gap is an unconverged 5.28 eV between the two states that form the edges with the basis correction, but before the bands mix. Extrapolating the mesh, from 16 and 32 points, changes that by 0.00 eV. The DFT code's own correction for the incomplete basis, taken from two further runs on that finer mesh, one without it and one with it and with the program's own choice of bands and screening cutoff, changes it by +0.58 eV. The self-energy's off-diagonal terms, which let the bands mix, are from one more run on that mesh, and change the gap by −0.07 eV. The numerical error is about ±0.25 eV, mostly from the basis. The basis's share of that error isn't measured for this crystal, but is taken as 40% of the correction, and at least 0.25 eV. That of the mixing isn't estimated, and is left out.", "Where r²SCAN mixes Zn's filled 3d levels into the valence top, the off-diagonal terms can undo part of that and raise the top, though no second code has checked by how much.", "The weights Z, the gaps between the same states and any remark on the bands' order are for the states before they mix.", "The compact d levels of Zn converge very slowly with the basis in GW, so where they form a band edge, the gap rests on the DFT code's correction for that basis, and may be off by a few tenths of an eV. Its accuracy isn't established for Zn, where the error may be larger.", "Spin–orbit coupling changes r²SCAN's gap by under 0.02 eV.", "The quasiparticle equation is linearised, but for the off-diagonal terms' effect, which is the difference between its roots with and without them. The weights Z are from the runs without the basis correction.", "The DFT code gives the quasiparticle levels and their correction for the basis, and our own scripts extrapolate them in k-points and interpolate them onto a denser mesh of k-points."]}, "run_times": {"this_property": ["G₀W₀@r²SCAN quasiparticle energies with their ground state (16 atoms, 16 k-points, 549 bands, 100 eV screening cutoff): 60 s on 4 vCPUs (AMD EPYC).", "G₀W₀@r²SCAN quasiparticle energies with their ground state (16 atoms, 32 k-points, 549 bands, 100 eV screening cutoff): 47 s on 16 vCPUs (Intel Xeon).", "r²SCAN single point with band energies, 2 runs (16 atoms, 48 k-points): 14 s (bands at 2 k-points) and 22 s (bands at 6 k-points) on 4 vCPUs.", "G₀W₀@r²SCAN quasiparticle energies without the basis correction, with their ground state (16 atoms, 32 k-points, 549 bands, 100 eV screening cutoff): 4.3 min on 4 vCPUs (Intel Xeon).", "G₀W₀@r²SCAN quasiparticle energies with the basis correction, with their ground state (16 atoms, 32 k-points, 357 bands, 100 eV screening cutoff): 4.5 min on 4 vCPUs (Intel Xeon).", "G₀W₀@r²SCAN quasiparticle energies with the basis correction and off-diagonal terms, with their ground state (16 atoms, 32 k-points, 357 bands, 100 eV screening cutoff): 5.4 min on 4 vCPUs (Intel Xeon).", "r²SCAN+SOC single point with band energies (16 atoms, 48 k-points, with a search for the band edges over many further k-points): 4 s on one H100 GPU.", "Together these used 76 vCPU-minutes and 4 s of an H100."]}}